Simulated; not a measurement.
{"formula": "AcCoTcO6", "space_group": "P312", "property": "orbital make-up of the electronic states", "method": {"name": "r²SCAN+U (U = 2.3 eV on Co), with Löwdin's projections of the states", "program": "our DFT code", "known_error": "In our tests on eleven compounds of Cr to Ni, VASP's U, which acts on other orbitals than our DFT code's, gave the d states 1 to 9 points more of the valence edge, in one made the lowest empty state another band's, and moved the d states' centre up by up to 0.4 eV and the anion's p down by up to 0.6 in the five where those were compared, while another choice of orbitals often changes a share by 10 to 60% of itself."}, "notes": ["Our DFT code projects the states on free atoms' orbitals, made orthogonal by Löwdin's method, and our own script averages over energy, so counts and shares are approximate.", "A shell's centre is the mean energy of the middle 80% of its filled states, over all its element's atoms, and its marks are the means around their 10% and 90% points. Its count includes its share of the bonds, so a formally empty shell has one too.", "What a shell has below the lowest energy that is counted, as in the 2s bands of N, O and F, is left out, so its count can be short.", "Energies are from the valence-band top, and states are counted down to −12 eV. A shell may have gaps between its marks, so its centre is a mean and needn't be a level. Weight in a distant band can pull a mark far out, and the centre too.", "The U lowers the filled states of the shell that it acts on and raises the empty ones, so these figures depend on its size.", "The shares of the highest filled and the lowest empty state are means over any states that are degenerate with them. Those within 0.3 eV can differ, since a flatter band nearby can outweigh that state.", "The rest of the states lies in shells that aren't named, such as most elements' outer s, or in no orbital, as between the atoms. Most metals' empty p shells aren't projected on, so their neighbours' counts and shares take in part of that weight.", "The d shell of Ac is wide enough to take in part of the neighbours' states, so its weight in the filled states can be too high.", "The f shell of Ac is empty in the free atom, so its count is mixed in from other states, and its weight in the filled states depends much on the projection.", "The values leave out spin–orbit coupling.", "The remaining notes are on the crystal's structure and ground state.", "r²SCAN+U can choose the wrong magnetic order, or give one to a crystal that really has none."], "caution": "The crystal's structure or ground state is in some doubt; see the notes after the results.", "values": {"filled_shells": {"Co 3d": {"electrons_per_atom": 7.1, "centre_eV": -2.89, "lower_mark_eV": -5.8, "upper_mark_eV": -1.2}, "Ac 6d": {"electrons_per_atom": 0.9, "centre_eV": -4.33, "lower_mark_eV": -6.5, "upper_mark_eV": -1.8}, "Ac 5f": {"electrons_per_atom": 0.4, "centre_eV": -3.65, "lower_mark_eV": -6.1, "upper_mark_eV": -1.4}, "Tc 4d": {"electrons_per_atom": 4.3, "centre_eV": -5.17, "lower_mark_eV": -6.7, "upper_mark_eV": -0.7}, "O 2p": {"electrons_per_atom": 4.8, "centre_eV": -3.83, "lower_mark_eV": -6.4, "upper_mark_eV": -1.8}}, "shares_within_0.3_eV_of_the_valence_band_top_percent": {"Tc 4d": 50, "O 2p": 40, "Co 3d": 4, "Ac 6d": 2, "Ac 5f": 1, "the rest": 3}, "shares_within_0.3_eV_of_the_conduction_band_bottom_percent": {"Tc 4d": 52, "O 2p": 37, "Co 3d": 4, "Ac 6d": 2, "Ac 5f": 1, "the rest": 4}, "shares_of_the_highest_filled_state_percent": {"Tc 4d": 46, "O 2p": 45, "Co 3d": 4, "Ac 6d": 2, "the rest": 2}, "shares_of_the_lowest_empty_state_percent": {"Tc 4d": 56, "O 2p": 35, "Ac 6d": 4, "Co 3d": 2, "Ac 5f": 1, "the rest": 3}}, "structure": {"cell": {"a": 5.083, "c": 5.288}, "sites": [["Co", "1a", 0, 0, 0], ["Ac", "1d", "1/3", "2/3", 0.5], ["Tc", "1e", "2/3", "1/3", 0], ["O", "6l", 0.3307, 0.0541, 0.7981]], "relaxed_in": "r²SCAN+U (U = 2.3 eV on Co)", "starting_structure": "a calculated one from the Alexandria database"}, "ground_state": {"method": "r²SCAN+U", "program": "our DFT code", "energy_above_hull_meV_per_atom": 55, "magnetic_order": "antiferromagnetic"}, "notes_on_the_results": {"notes": ["The remaining notes are on the crystal's structure and ground state.", "The crystal has moments on Tc, which has no U, and in our tests on such compounds the gap in r²SCAN+U was typically a third of HSE06's."]}, "run_times": {"this_property": ["Our DFT code, r²SCAN+U single point with density of states (18 atoms, 7×7×7 k-mesh, 13×13×13 k-mesh for the density of states, spin-polarised): 6.4 min on 16 vCPUs (Intel Xeon)."]}}